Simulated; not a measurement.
{"formula": "Ca3Ni3PdO8", "space_group": "R-3m", "property": "refractive index and optical absorption", "method": {"name": "r²SCAN+U by independent particles, moved to HSE06's gap, without excitons, local fields, phonons or spin–orbit coupling", "program": "dft", "known_error": "We have no test on magnets, and in our tests on 54 other crystals with direct gaps over 1.2 eV, it missed the refractive index measured below the gap by 3% on average."}, "notes": ["In a magnet one shift for all transitions is crude, and those within an ion's own shell, which colour many such crystals, are missing.", "The onsets share the error of HSE06's gap. In our tests on 44 magnetic insulators of 3d metals, HSE06 missed the measured gap, mostly an edge of absorption, by 0.7 eV on average, and was usually too wide.", "The remaining notes are on the crystal's structure and ground state.", "In our tests on oxides of divalent Mn or Ni, the gap in r²SCAN with a U was mostly too narrow, by up to 1.8 eV.", "r²SCAN+U can choose the wrong magnetic order, or give one to a crystal that really has none."], "values": {"refractive_index_at_long_wavelengths": 2.12, "electronic_permittivity": 4.49, "refractive_index_at_589_nm": 2.2, "refractive_index_at_589_nm_by_polarisation": {"across c": 2.23, "along c": 2.13}, "birefringence_at_long_wavelengths": 0.085, "birefringence_at_589_nm": 0.104, "abbe_number": 18, "onset_of_direct_absorption_at_1_per_μm_eV": 3.52, "onset_above_band_gap_eV": 0.62, "onset_of_direct_absorption_at_10_per_μm_eV": 4.05, "direct_absorption_at_589_nm_per_μm": 0, "efficiency_of_an_ideal_solar_cell_0.5_μm_thick_by_direct_absorption_percent": 1.3}, "structure": {"cell": {"a": 6.257, "c": 15.488}, "sites": [["Ca", "9d", 0.5, 0, 0.5], ["Ni", "9e", 0.5, 0, 0], ["Pd", "3a", 0, 0, 0], ["O", "6c", 0, 0, 0.2584], ["O", "18h", 0.1598, 0.8402, 0.0687]], "relaxed_in": "r²SCAN+U (U = 2.4 eV on Ni)", "starting_structure": "a calculated one from the Alexandria database"}, "ground_state": {"method": "r²SCAN+U", "program": "dft", "energy_above_hull_meV_per_atom": 40, "magnetic_order": "antiferromagnetic"}, "notes_on_the_results": {"notes": ["Every transition is moved up by 1.21 eV, which makes the least direct gap 3.23 eV, as in HSE06. The band gap in HSE06 is 2.90 eV, and without phonons nothing is absorbed between the two.", "The transition across r²SCAN+U's least direct gap is forbidden or nearly so: its Kane energy 2|p|²/m is under 0.01 eV. The first transition at that point whose mean Kane energy is 1 eV or more lies 1.75 eV higher.", "Some polarisation reaches 1 per μm at 3.47 eV, and at 3.55 eV all of them do, a spread of 0.08 eV. By axis, it is first reached at 3.55 eV across c and 3.47 eV along c.", "Up to 10 eV, the mean ε₂, smoothed, has peaks of 5.6 at 4.9 eV, 4.6 at 6.0 eV and 3.5 at 6.8 eV.", "Sunlight (AM1.5G) offers 2.4 mA/cm² above the band gap of 2.90 eV, of which a film 500 nm thick on a mirror, with no reflection at its front, absorbs 0.5 by direct transitions. With only the radiative loss of a perfect absorber with that gap, a film's efficiency would be 1.3%. With so indirect a gap a real film also absorbs with a phonon's help, as silicon does, and could be far more efficient."]}, "run_times": {"this_property": ["HSE06 single point with band energies (30 atoms, 25 k-points, bands at 3 k-points, spin-polarised): 65 s on 16 vCPUs (AMD EPYC).", "r²SCAN+U single point with independent-particle optics, 2 runs (30 atoms, 108 k-points, spin-polarised): 32 s (1 k-point for the optics, 111 empty bands) and 36 min (150 empty bands) on 16 vCPUs (AMD EPYC).", "Together these used 10 vCPU-hours."]}}